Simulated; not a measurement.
{"material": "amorphous Si₈₆Zr₁₄ oxynitride with 56% N", "nominal_atomic_percent": {"N": 34.15, "O": 26.83, "Si": 33.56, "Zr": 5.46}, "how_its_cells_were_made": "The learned potential PET-MAD-S 1.6 cooled 6 melts of about 100 atoms (starting temperature 3500 to 4200 K) at 78 to 92 K/ps, with its pressure corrected to DFT's, to 45% of their starting temperature, and then to 300 K in a few ps. VASP, in r²SCAN+rVV10 without spin, then relaxed each glass's atoms and volume at 0 K. Springs kept the hot anions from pairing. So fast a quench leaves more disorder than a real glass has, and the composition may really crystallise or unmix.", "cell": "Number 3 of 6. One cell's values scatter about the glass's.", "atoms_in_the_cell": {"N": 34, "O": 27, "Si": 34, "Zr": 5}, "structure": {"method": "A learned potential's quench, last relaxed in r²SCAN+rVV10 by our DFT code.", "cubic_cell_side_angstrom": 10.618, "positions_angstrom": {"N": [[10.0, 4.48, 7.48], [9.88, 7.28, 7.44], [5.6, 7.92, 4.33], [4.43, 9.82, 2.31], [5.68, 5.33, 3.27], [2.39, 9.29, 8.5], [1.17, 0.46, 5.36], [7.3, 10.23, 2.58], [7.81, 8.95, 8.57], [7.6, 5.62, 1.01], [5.3, 7.37, 1.49], [6.03, 10.51, 5.43], [1.62, 7.78, 5.91], [5.51, 1.56, 0.92], [8.93, 0.2, 4.44], [7.99, 2.91, 1.24], [3.25, 2.58, 1.79], [10.36, 8.86, 9.81], [1.69, 8.96, 0.74], [3.72, 9.36, 6.27], [10.19, 6.96, 1.63], [0.95, 2.69, 3.44], [3.85, 6.15, 5.39], [5.46, 2.84, 5.65], [5.97, 1.45, 3.53], [3.41, 1.09, 4.53], [5.81, 6.86, 9.36], [3.76, 1.21, 7.1], [4.82, 4.7, 7.8], [3.49, 2.11, 9.48], [1.4, 5.04, 9.46], [5.54, 9.48, 10.0], [10.07, 9.58, 6.79], [7.53, 6.05, 7.88]], "O": [[9.37, 6.16, 9.73], [7.93, 3.28, 4.39], [1.78, 4.74, 1.62], [3.37, 6.96, 7.84], [7.57, 3.35, 6.99], [3.15, 7.81, 3.36], [3.37, 4.06, 3.71], [1.3, 6.17, 3.82], [9.03, 2.44, 8.93], [6.68, 3.98, 9.47], [9.9, 9.4, 2.01], [9.68, 1.25, 2.1], [2.15, 4.79, 6.87], [5.93, 8.08, 6.89], [0.99, 0.57, 9.54], [9.62, 1.78, 6.47], [8.05, 0.25, 10.37], [5.5, 4.44, 1.0], [6.54, 5.37, 5.6], [9.93, 7.64, 4.53], [0.93, 2.67, 0.07], [1.77, 0.13, 2.68], [6.12, 0.77, 8.48], [9.56, 5.18, 3.44], [3.21, 0.23, 0.32], [10.03, 4.4, 0.85], [1.22, 2.68, 8.02]], "Si": [[2.85, 0.32, 5.96], [10.53, 8.02, 6.04], [5.32, 8.98, 5.7], [2.76, 9.98, 1.67], [2.71, 8.27, 7.17], [9.52, 8.77, 8.27], [10.41, 6.54, 3.37], [6.86, 7.61, 8.11], [7.04, 4.02, 0.46], [9.26, 5.87, 0.69], [4.67, 8.25, 2.91], [5.79, 0.4, 2.09], [6.95, 10.25, 9.37], [6.9, 3.77, 5.54], [0.03, 8.46, 0.92], [1.78, 1.24, 3.89], [1.3, 9.57, 9.75], [5.02, 1.34, 5.0], [5.44, 6.18, 4.69], [5.44, 7.93, 10.54], [10.11, 0.38, 5.81], [9.13, 2.99, 7.43], [2.21, 3.59, 2.69], [9.02, 10.51, 2.7], [6.09, 5.86, 1.78], [1.07, 4.34, 8.0], [3.91, 1.78, 0.51], [3.57, 5.57, 7.01], [1.0, 4.35, 0.25], [6.15, 5.31, 8.63], [7.18, 0.27, 4.21], [9.22, 5.88, 8.11], [2.49, 6.94, 4.62], [1.74, 2.03, 9.38]], "Zr": [[5.11, 2.58, 7.76], [9.38, 3.27, 3.01], [4.03, 10.57, 8.83], [4.98, 3.29, 2.79], [9.25, 1.78, 0.12]]}}, "density": {"method": "The volume that VASP's r²SCAN+rVV10 gave after the learned potential's quench.", "known_error": "It was 4% from the measured density (root mean square) in 45 oxide glasses and dense films.", "g_per_cm3": 3.22}, "thermal_conductivity": {"method": "Calculated by the harmonic theory of Allen and Feldman, in r²SCAN+rVV10 without spin, by our plane-wave PAW DFT code. That relaxed the cell's atoms again at its volume, to 0.003 eV/Å, and found its force constants by perturbation theory, at 500 eV and Γ. They were interpolated to 4×4×4 wavevectors, with the long-ranged forces of the Born charges. A mode's diffusivity sums its couplings to the others by the heat flux, and we gave that sum's delta function a Gaussian's standard deviation of 1.6 meV, which is four spacings of the lower half of the modes. The modes have Bose–Einstein statistics, and the structure is frozen at every temperature. Anharmonicity, the long free paths of sound waves, any electrons' heat and a film's interfaces are left out.", "known_error": "It usually reads low, and it failed its check on films. For about 55 bulk oxide glasses at room temperature, it gave a median 0.8 of the measured value, and 0.65 to 1.1 for eight in ten. About a quarter of those were measured as diffusivities, which we multiplied by our own heat capacities. For 19 oxide and nitride films the median was 0.8 too, but that range was 0.5 to 1.6, and it predicted the changes between one laboratory's films no better than assuming none. In–Zn and In–Ga–Zn oxides read 0.45 to 0.75, and no oxide of Hf or Zr could be checked. Other temperatures are nearly unchecked, and the cold values can be much lower still, as Si₃N₄'s was at 100 K.", "at_300_k_w_per_m_k": 1.03, "along_x_y_and_z_at_300_k_w_per_m_k": [1.05, 0.967, 1.09], "by_temperature_w_per_m_k": {"100 K": 0.42, "150 K": 0.642, "200 K": 0.81, "250 K": 0.937, "300 K": 1.03, "400 K": 1.17, "500 K": 1.25, "600 K": 1.3}}, "dielectric_response": {"method": "Perturbation theory in r²SCAN+rVV10 by our DFT code, on a shifted 2×2×2 mesh, with the ions' part from the harmonic modes at Γ. One soft mode can dominate that part in a cell.", "known_error": "These weren't themselves checked against measurements. In 356 oxide cells both constants were a median 2% above those of a method in VASP, whose static constant erred by about 25% against measured oxides. That one was 1.6 to 1.8 times too high for five of nine films with much La or Zr, and only 0.4 to 0.6 of the four highest measured constants, those of Nb₂O₅, SrTa₂O₆, LaLuO₃ and a bismuth borate.", "electronic_dielectric_constant": 3.7, "static_dielectric_constant": 8.62, "mean_born_charges_e": {"N": -2.36, "O": -2.02, "Si": 3.3, "Zr": 4.51}}, "run_times": ["r²SCAN+rVV10 relaxation, perturbation theory with a field and Allen–Feldman sums in our DFT code (100 atoms): 379 s on 16 vCPUs (AMD EPYC)."]}